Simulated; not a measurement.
{"formula": "LuPO4", "space_group": "I4_1/amd", "property": "the elastic constants, and the bulk, shear and Young's moduli", "method": {"name": "small strains, starting from the crystal as relaxed in r²SCAN+D3", "program": "our DFT code", "run_in": "r²SCAN+D3", "as_run": ["Our DFT code strained the relaxed crystal, in r²SCAN+D3."], "in_general": "The cell is strained slightly along each independent direction, its atoms are relaxed, and the elastic constants are read from the stresses, in the ground state's own method and magnetic order. The moduli are Hill's means for a dense polycrystal at 0 K. They say how a perfect crystal gives at first, and nothing of when it yields or breaks. Our DFT code, VASP or ABINIT gives the forces and stresses, and our own scripts fit the constants to them. Outside our DFT code they also relax the atoms, and they correct VASP's stress for its cutoff."}, "notes": ["Our DFT code strained the relaxed crystal, in r²SCAN+D3."], "caution": "Some of these results are doubtful; see the notes after them.", "values": {"bulk_modulus_in_GPa": 167, "shear_modulus_in_GPa": 77, "Young's_modulus_in_GPa": 200}, "structure": {"origin_choice": 2, "cell": {"a": 6.774, "c": 5.945}, "sites": [["Lu", "4a", 0, 0.75, 0.125], ["P", "4b", 0, 0.25, 0.375], ["O", "16h", 0, 0.0729, 0.2129]], "relaxed_in": "r²SCAN+D3", "starting_structure": "a measured one from the Crystallography Open Database"}, "notes_on_the_results": {"notes": ["Elastic constants in GPa (atoms relaxed under strains of about 1%, x along a and y in the plane of a and b): C₁₁ = 316, C₁₂ = 34.0, C₁₃ = 109, C₃₃ = 402, C₄₄ = 88.1, C₆₆ = 23.4.", "A polycrystal, by Hill's mean: bulk modulus 167 GPa, shear modulus 76.8 GPa, Young's modulus 200 GPa, Poisson's ratio 0.30. The crystal is so anisotropic that the mean is only a rough guide, since Reuss's and Voigt's bounds put the shear modulus between 61.6 and 92.1 GPa."]}, "run_times": {"this_calculation": ["Our DFT code, r²SCAN+D3 relaxation in a fixed cell for the elastic constants, 2 runs (12 atoms, 5×5×5 k-mesh, 5 steps): 6 to 11 s each on 16 vCPUs (AMD EPYC).", "Our DFT code, r²SCAN+D3 relaxation in a fixed cell for the elastic constants, 2 runs (12 atoms, 5×5×5 k-mesh, 4 steps): 11 to 12 s each on 4 vCPUs (AMD EPYC).", "Together these used 6.1 vCPU-minutes."]}}